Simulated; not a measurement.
{"series": "Ions by the loss of X from HfMeX3, in the gas", "what_changes": "the ligand X", "about": "These values are gathered from the members' own records, and the series may have further members that aren't given here. A pair of members is compared in the methods that have both. The methods disagree on it if two put it in opposite orders, each by more than any stated margin, and it's otherwise too close to tell if one is within that margin. Signs are counted likewise. A percentage is null where the mean size is within the margin. Agreement between methods doesn't show that they're right.", "quantities": [{"quantity": "the threshold at 0 K of dissociative attachment, with the electron on what is lost, in eV", "methods_and_checks": ["A threshold is the least energy that an electron has to bring for the parts at rest, with no barrier or resonance calculated, and a negative one means that the step gives out energy. Single points in PySCF, in a triple-zeta basis with diffuse functions (quadruple zeta for CCSD(T)), on ωB97X-D3(BJ) structures, with a shared spin–orbit shift and, unless the value is vertical, zero-point energy. A member may never have been made. Each ion has the lowest form that any start reached. Other isomers weren't searched for, and may lie lower. Thresholds of attachment aren't checked against measurements."], "members": [{"member": "e⁻ + HfMeF3 → HfMeF2 + F⁻ (X = F)", "ωB97M-V": 3.79, "PBE0-D3(BJ)": 3.73, "r²SCAN-D4": 3.81, "B2GP-PLYP-D3(BJ)": 3.77, "CCSD(T)": 3.8}, {"member": "e⁻ + HfMeCl3 → HfMeCl2 + Cl⁻ (X = Cl)", "ωB97M-V": 1.84, "PBE0-D3(BJ)": 1.84, "r²SCAN-D4": 1.86, "B2GP-PLYP-D3(BJ)": 1.95, "CCSD(T)": 1.88}], "agreement": {"margin": 0.05, "all methods": {"on_each_member's_sign": {"agree": 2, "disagree": 0}, "on_each_pair's_order": {"agree": 1, "disagree": 0}}, "PBE0-D3(BJ) against ωB97M-V": {"on_each_member's_sign": {"agree": 2, "disagree": 0}, "on_each_pair's_order": {"agree": 1, "disagree": 0}, "mean_difference": -0.03, "mean_absolute_difference_as_percent_of_the_mean_size": 1.1, "mean_absolute_difference_in_changes_between_members_as_percent_of_their_mean_size": 3.1}, "r²SCAN-D4 against ωB97M-V": {"on_each_member's_sign": {"agree": 2, "disagree": 0}, "on_each_pair's_order": {"agree": 1, "disagree": 0}, "mean_difference": 0.02, "mean_absolute_difference_as_percent_of_the_mean_size": 0.7, "mean_absolute_difference_in_changes_between_members_as_percent_of_their_mean_size": 0.0}, "B2GP-PLYP-D3(BJ) against ωB97M-V": {"on_each_member's_sign": {"agree": 2, "disagree": 0}, "on_each_pair's_order": {"agree": 1, "disagree": 0}, "mean_difference": 0.045, "mean_absolute_difference_as_percent_of_the_mean_size": 2.3, "mean_absolute_difference_in_changes_between_members_as_percent_of_their_mean_size": 6.7}, "CCSD(T) against ωB97M-V": {"on_each_member's_sign": {"agree": 2, "disagree": 0}, "on_each_pair's_order": {"agree": 1, "disagree": 0}, "mean_difference": 0.025, "mean_absolute_difference_as_percent_of_the_mean_size": 0.9, "mean_absolute_difference_in_changes_between_members_as_percent_of_their_mean_size": 1.5}}}, {"quantity": "the threshold at 0 K of dissociative ionisation, in eV", "methods_and_checks": ["A threshold is the least energy that an electron has to bring for the parts at rest, with no barrier or resonance calculated, and a negative one means that the step gives out energy. Single points in PySCF, in a triple-zeta basis with diffuse functions (quadruple zeta for CCSD(T)), on ωB97X-D3(BJ) structures, with a shared spin–orbit shift and, unless the value is vertical, zero-point energy. A member may never have been made. Each ion has the lowest form that any start reached. Other isomers weren't searched for, and may lie lower. The check that follows covers only the members that are marked as within it. On 16 measured thresholds of dissociative ionisation (of halomethanes, three hydrides and three carbonyls), ωB97M-V is off by a mean of 0.25 eV (2.1%), which passes the limit of 3% that was set beforehand, as do its trends."], "members": [{"member": "e⁻ + HfMeF3 → HfMeF2⁺ + F + 2 e⁻ (X = F)", "ωB97M-V": 14.39, "PBE0-D3(BJ)": 14.24, "r²SCAN-D4": 14.37, "B2GP-PLYP-D3(BJ)": 14.42, "CCSD(T)": 14.46}, {"member": "e⁻ + HfMeCl3 → HfMeCl2⁺ + Cl + 2 e⁻ (X = Cl)", "ωB97M-V": 12.68, "PBE0-D3(BJ)": 12.58, "r²SCAN-D4": 12.67, "B2GP-PLYP-D3(BJ)": 12.69, "CCSD(T)": 12.69}], "agreement": {"margin": 0.05, "all methods": {"on_each_member's_sign": {"agree": 2, "disagree": 0}, "on_each_pair's_order": {"agree": 1, "disagree": 0}}, "PBE0-D3(BJ) against ωB97M-V": {"on_each_member's_sign": {"agree": 2, "disagree": 0}, "on_each_pair's_order": {"agree": 1, "disagree": 0}, "mean_difference": -0.125, "mean_absolute_difference_as_percent_of_the_mean_size": 0.9, "mean_absolute_difference_in_changes_between_members_as_percent_of_their_mean_size": 2.9}, "r²SCAN-D4 against ωB97M-V": {"on_each_member's_sign": {"agree": 2, "disagree": 0}, "on_each_pair's_order": {"agree": 1, "disagree": 0}, "mean_difference": -0.015, "mean_absolute_difference_as_percent_of_the_mean_size": 0.1, "mean_absolute_difference_in_changes_between_members_as_percent_of_their_mean_size": 0.6}, "B2GP-PLYP-D3(BJ) against ωB97M-V": {"on_each_member's_sign": {"agree": 2, "disagree": 0}, "on_each_pair's_order": {"agree": 1, "disagree": 0}, "mean_difference": 0.02, "mean_absolute_difference_as_percent_of_the_mean_size": 0.1, "mean_absolute_difference_in_changes_between_members_as_percent_of_their_mean_size": 1.2}, "CCSD(T) against ωB97M-V": {"on_each_member's_sign": {"agree": 2, "disagree": 0}, "on_each_pair's_order": {"agree": 1, "disagree": 0}, "mean_difference": 0.04, "mean_absolute_difference_as_percent_of_the_mean_size": 0.3, "mean_absolute_difference_in_changes_between_members_as_percent_of_their_mean_size": 3.5}}}, {"quantity": "the threshold at 0 K of dissociative attachment, with the electron on what remains, in eV", "methods_and_checks": ["A threshold is the least energy that an electron has to bring for the parts at rest, with no barrier or resonance calculated, and a negative one means that the step gives out energy. Single points in PySCF, in a triple-zeta basis with diffuse functions (quadruple zeta for CCSD(T)), on ωB97X-D3(BJ) structures, with a shared spin–orbit shift and, unless the value is vertical, zero-point energy. A member may never have been made. Each ion has the lowest form that any start reached. Other isomers weren't searched for, and may lie lower. Thresholds of attachment aren't checked against measurements."], "members": [{"member": "e⁻ + HfMeF3 → HfMeF2⁻ + F (X = F)", "ωB97M-V": 6.23, "PBE0-D3(BJ)": 6.14, "r²SCAN-D4": 6.35, "B2GP-PLYP-D3(BJ)": 6.19, "CCSD(T)": 6.09}, {"member": "e⁻ + HfMeCl3 → HfMeCl2⁻ + Cl (X = Cl)", "ωB97M-V": 4.39, "PBE0-D3(BJ)": 4.44, "r²SCAN-D4": 4.58, "B2GP-PLYP-D3(BJ)": 4.39, "CCSD(T)": 4.21}], "agreement": {"margin": 0.05, "all methods": {"on_each_member's_sign": {"agree": 2, "disagree": 0}, "on_each_pair's_order": {"agree": 1, "disagree": 0}}, "PBE0-D3(BJ) against ωB97M-V": {"on_each_member's_sign": {"agree": 2, "disagree": 0}, "on_each_pair's_order": {"agree": 1, "disagree": 0}, "mean_difference": -0.02, "mean_absolute_difference_as_percent_of_the_mean_size": 1.3, "mean_absolute_difference_in_changes_between_members_as_percent_of_their_mean_size": 7.6}, "r²SCAN-D4 against ωB97M-V": {"on_each_member's_sign": {"agree": 2, "disagree": 0}, "on_each_pair's_order": {"agree": 1, "disagree": 0}, "mean_difference": 0.155, "mean_absolute_difference_as_percent_of_the_mean_size": 2.9, "mean_absolute_difference_in_changes_between_members_as_percent_of_their_mean_size": 3.8}, "B2GP-PLYP-D3(BJ) against ωB97M-V": {"on_each_member's_sign": {"agree": 2, "disagree": 0}, "on_each_pair's_order": {"agree": 1, "disagree": 0}, "mean_difference": -0.02, "mean_absolute_difference_as_percent_of_the_mean_size": 0.4, "mean_absolute_difference_in_changes_between_members_as_percent_of_their_mean_size": 2.2}, "CCSD(T) against ωB97M-V": {"on_each_member's_sign": {"agree": 2, "disagree": 0}, "on_each_pair's_order": {"agree": 1, "disagree": 0}, "mean_difference": -0.16, "mean_absolute_difference_as_percent_of_the_mean_size": 3.0, "mean_absolute_difference_in_changes_between_members_as_percent_of_their_mean_size": 2.2}}}]}